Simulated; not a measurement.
{"material": "amorphous Si₀.₉B₀.₁O₁.₉₅ on monolayer WSe₂", "family": "amorphous insulators on monolayer channels", "design": {"channel": "WSe2", "host": "Si", "guest": "B", "share": 0.1, "nitrogen": 0}, "what": "band alignment of amorphous Si₀.₉B₀.₁O₁.₉₅ and monolayer WSe₂, as the mean of 16 stacks", "method": "A stack is periodic, with one perfect trigonal prismatic sheet of 12 formula units between the two faces of a film of the insulator. The film was melted and quenched alone by the learned potential PET-MAD, with every mass set to 25 u, and four hydrogens on each face, which extra anions balance (two H₂O in an oxide). Restraints kept it within 21 Å, the anions apart, and each hydrogen on an anion near its face. That potential, with D3's dispersion, laid the sheet on the film and set the stack's height. Then r²SCAN+rVV10 relaxed its atoms for up to about eight steps at Γ, and r²SCAN at one other k-point lined up the sheet and the film's middle by the potentials at their atoms. The insulator's edges are medians over 6 cells of the glass alone, which PET-MAD quenched and r²SCAN relaxed. They are from PBE0 with 1/ε∞ of exact exchange, in one snapshot of PET-MAD's zero-point and 300 K vibrations. The sheet is cut from the 2H crystal, as r²SCAN+rVV10 relaxes that. Its edges are the free sheet's in HSE06, each moved as spin–orbit coupling moves r²SCAN's. The code is our DFT code, but for the crystal, the spin–orbit shifts and the glass's ε∞, which are VASP's. The optical permittivity is from r²SCAN in VASP.", "check_against_measurements": {"summary": "This method failed its check, against 20 barriers for holes by photoemission on MoS₂ and WS₂ of one or more layers. A change of insulator was 1.31 eV off (root mean square), where 0.5 was allowed and predicting no change gives 1.28. The values were 1.0 eV off, and the worst, one each of TiO₂ and ZnO, 2.5 eV. Three changes of channel on silica were 0.95 eV off, against 0.57. Six conduction edges by internal photoemission were from 0.4 eV too low to 1.4 eV too high. These figures are from before hydrogen was tethered to the anions in the melt. The channel's gap, which the barrier for electrons subtracts, is unchecked, as are the density, the permittivity and the bonds.", "properties": {}}, "caveats": ["The barriers rest on the dipoles of the film's faces, which the potential and the assumed amount of hydrogen set, and the standard errors leave that out. The potential feels no long-range field, and nothing keeps a film unpolarised. So a stack's barriers are for the film's middle, between faces whose own can differ by 2 eV. An insulator that is grown on a sheet may meet it quite differently, and its screening of the sheet's gap isn't included.", "A stack has a gap if r²SCAN gives it over 0.3 eV at its one k-point. The others are averaged in, and the mean is unsound if they are the majority.", "By our own rule, a cell is partly crystallised if its cations' strongest Bragg peak is over half a perfect crystal's. Glassy ones have 0.15 to 0.4 of it, and some lie between.", "The hybrid's gaps of these glasses can miss those of real films by about 2 eV either way. Silica's is 9.9 eV against a measured 8.9 (Afanas'ev and Stesmans, 2000).", "The quick quench leaves defects in some films, such as molecules of water, or silicon with under four anions."], "against_photoemission": "This very pair wasn't compared. In the check's SiO₂ on multilayer WSe₂, the insulator's conduction edge over the channel's valence edge is 0.41 eV below one group's measured value. This design may miss by another amount.", "percent_of_stacks_with_a_gap": 93.75, "channel_gap_ev": 1.763, "values": {"electron_barrier_ev": 2.631, "hole_barrier_ev": 5.627, "insulator_gap_ev": 10.02, "density_g_cm3": 2.232, "optical_permittivity": 2.149}, "standard_errors_of_sampling": {"electron_barrier_ev": 0.233, "hole_barrier_ev": 0.221, "insulator_gap_ev": 0.182, "density_g_cm3": 0.019, "optical_permittivity": 0.013}, "standard_deviation_between_stacks_ev": 0.816, "with_the_glass_edges_from": {"r2scan": {"electron_barrier_ev": 1.544, "hole_barrier_ev": 2.958}, "hse06": {"electron_barrier_ev": 1.764, "hole_barrier_ev": 3.847}, "dielectric_dependent_pbe0_at_rest": {"electron_barrier_ev": 2.853, "hole_barrier_ev": 5.775}}, "partly_crystallised_but_counted_with_the_rest": {"stacks": "0 of 16", "cells_of_the_glass": "0 of 6"}, "estimate_for_four_sheets": {"how": "No such stack was calculated. Four free sheets' edges are placed by the potentials at their outermost sheet's atoms, in the monolayer's line-up. They are from a 6×6 k-mesh, which can widen the gap by about 0.1 eV.", "electron_barrier_ev": 2.747, "hole_barrier_ev": 5.684, "channel_gap_ev": 1.59}, "definitions": "The barrier for holes is the channel's valence edge less the insulator's, and that for electrons is the insulator's conduction edge less the channel's. By our own rule, the glass's valence edge passes over one filled level for every 20 anions, which in oxides usually puts it 0.2 to 0.7 eV under the highest, and with nitrogen can put it further. Its conduction edge passes over up to as many empty levels that are spread over fewer than ten atoms.", "run_times": ["r²SCAN and HSE06 on the channel in our DFT code, 2 runs (3 to 12 atoms): 24 to 45 s each on 16 vCPUs (AMD EPYC, Intel Xeon).", "melt, quench and vibrations of the glass with PET-MAD, 6 runs (118 atoms): 2,269 to 2,342 s each on 4 vCPUs (AMD EPYC).", "r²SCAN relaxation of the glass in our DFT code, 6 runs (118 atoms): 123 to 298 s each on 16 vCPUs (AMD EPYC).", "levels of the glass in our DFT code, once with HSE06 and twice with dielectric-dependent PBE0, 6 runs (118 atoms): 240 to 403 s each on 16 vCPUs (AMD EPYC, Intel Xeon).", "melt and quench of the film with PET-MAD, 16 runs (142 atoms): 2,464 to 4,456 s each on 4 vCPUs (AMD EPYC).", "relaxation of the sheet on the film with PET-MAD and D3, 16 runs (178 atoms): 464 to 859 s each on 4 vCPUs (AMD EPYC).", "r²SCAN+rVV10 relaxation of the stack in our DFT code, 16 runs (178 atoms): 74 to 267 s each on 16 vCPUs (AMD EPYC, Intel Xeon)."]}